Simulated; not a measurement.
{"formula": "LiCaAlF6", "space_group": "P-31c", "property": "the elastic constants, and the bulk, shear and Young's moduli", "method": {"name": "small strains, starting from the crystal as relaxed in BEEF-vdW", "program": "VASP 6.6.1", "run_in": "BEEF-vdW", "as_run": ["VASP strained the relaxed crystal, in BEEF-vdW."], "in_general": "The cell is strained slightly along each independent direction, its atoms are relaxed, and the elastic constants are read from the stresses, in the ground state's own method and magnetic order. The moduli are Hill's means for a dense polycrystal at 0 K. They say how a perfect crystal gives at first, and nothing of when it yields or breaks. Our DFT code, VASP or ABINIT gives the forces and stresses, and our own scripts fit the constants to them. Outside our DFT code they also relax the atoms, and they correct VASP's stress for its cutoff."}, "notes": ["VASP strained the relaxed crystal, in BEEF-vdW."], "caution": "Some of these results are doubtful; see the notes after them.", "values": {"bulk_modulus_in_GPa": null, "shear_modulus_in_GPa": null, "Young's_modulus_in_GPa": null}, "structure": {"cell": {"a": 5.114, "c": 9.781}, "sites": [["Li", "2c", "1/3", "2/3", 0.25], ["Ca", "2b", 0, 0, 0], ["Al", "2d", "2/3", "1/3", 0.25], ["F", "12i", 0.0313, 0.3769, 0.6432]], "relaxed_in": "BEEF-vdW", "starting_structure": "a measured one from the Crystallography Open Database"}, "notes_on_the_results": {"notes": ["Stiffness: no reliable result. Two cells with opposite strains lie on average 0.10 meV per atom lower than they would if their stress were linear in the strain, so the stresses give no reliable elastic constants. That happens where the atoms are about to shift off their places, and any strain of that kind tips them.", "A linear fit to the stresses all the same gives, in GPa, C₁₁ = 115, C₁₂ = 39.0, C₁₃ = 44.6, C₃₃ = 103, C₄₄ = 44.7, C₁₅ = 15.1 (atoms relaxed under strains of about 1%, x along a and y in the plane of a and b). Hill's mean of those gives a bulk modulus of 65.4 GPa and a shear modulus of 36.7 GPa. These numbers may be far off, and don't count as results."]}, "run_times": {"this_calculation": ["The learned potential PET-OMat, finite-difference Hessian to precondition DFT's relaxation, 5 runs (18 atoms): 10 to 13 s each on 4 vCPUs (AMD EPYC), summing to 61 s.", "VASP, BEEF-vdW relaxation in a fixed cell for the elastic constants, 5 runs (18 atoms, 108 k-points): from 1.7 min (2 steps) to 3.6 min (3 steps) on 32 vCPUs, summing to 13 min.", "Together these used 7.2 vCPU-hours."]}}